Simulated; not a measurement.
{"formula": "BaCaMgSb2", "space_group": "Cmc2_1", "property": "band gap under pressure", "method": {"name": "r²SCAN+rVV10, from cells of slightly less and more volume with the shape and atoms relaxed, at 0 K", "program": "dft", "known_error": "In our tests of r²SCAN on nine mostly stiff crystals without moments, the gap's dE/d ln V was on average 1.0 eV from the measured one and its dE/dP 7 meV per GPa, though a soft crystal's error per GPa can be many times that."}, "notes": ["The slopes leave out spin–orbit coupling, which can change them.", "The remaining notes are on the crystal's structure and ground state.", "Without spin–orbit coupling, a narrow gap in r²SCAN+rVV10 of a compound of Sb, Te, Hg or Tl can be too wide as well as too narrow."], "structure": {"cell": {"a": 4.768, "b": 18.712, "c": 7.408}, "sites": [["Ba", "4a", 0, 0.1978, 0], ["Ca", "4a", 0, 0.0208, 0.2875], ["Mg", "4a", 0, 0.4068, 0.117], ["Sb", "4a", 0, 0.1643, 0.5167], ["Sb", "4a", 0, 0.4425, 0.5036]], "relaxed_in": "r²SCAN+rVV10", "starting_structure": "a guess, made by putting other elements into another crystal's structure, and relaxing or resizing it with learned potentials"}, "values": {"gap_slope_with_pressure_meV_per_GPa": -80.8, "gap_slope_with_log_volume_eV": 2.97, "least_direct_gap_slope_with_log_volume_eV": 2.7, "hydrostatic_bulk_modulus_GPa": 36.8}, "ground_state": {"method": "r²SCAN+rVV10", "program": "dft", "energy_above_hull_meV_per_atom": 0, "band_gap_eV": 0.58, "band_gap_with_spin_orbit_eV": 0.48, "magnetic_order": "none"}, "notes_on_the_results": {"notes": ["With 2% less and more volume (steps of 0.02 in ln V), and the shape and atoms relaxed, the pressure changes by +0.76 and −0.71 GPa, which is a bulk modulus of 36.8 GPa. Each 1% of volume changes a by 0.19%, b by 0.33% and c by 0.49%.", "The r²SCAN+rVV10 gap changes by −61 meV when squeezed and by +58 meV when stretched, so dE/d ln V is 2.97 eV and dE/dP is −80.8 meV per GPa.", "The least direct gap changes by −56 meV when squeezed and by +52 meV when stretched, so its dE/d ln V is 2.70 eV and its dE/dP is −73.4 meV per GPa."]}, "run_times": {"this_property": ["r²SCAN+rVV10 relaxation in a fixed cell, 6 runs (10 atoms, 144 k-points): from 12 s (1 step) to 35 s (4 steps) on 16 vCPUs (AMD EPYC), summing to 2.2 min.", "r²SCAN+rVV10 single point with band energies, 2 runs (10 atoms, 80 k-points, bands at 31 k-points): 10 s each on 16 vCPUs (AMD EPYC).", "r²SCAN+rVV10 single point with band energies (10 atoms, 80 k-points, bands at 18 k-points): 35 s on 4 vCPUs (AMD EPYC).", "Together these used 43 vCPU-minutes."]}}